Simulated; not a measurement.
{"formula": "Ca5Pt", "space_group": "Pnma", "property": "electric field gradients and quadrupole couplings", "method": {"name": "r²SCAN", "program": "dft", "known_error": "These runs use's own PAW data, which differ from the ground state's."}, "notes": ["The gradients are for atoms at rest. Vzz is the tensor's principal value of largest size. A coupling is the size of eQVzz/h, for the isotope's tabulated quadrupole moment Q (Stone, IAEA, INDC(NDS)-0833, 2021). A site's number counts its element's sites in the structure's order.", "Spin–orbit coupling is left out, which can move the gradients at and beside Pt. In our tests it moved some heavy elements' by next to nothing, and Bi's in Bi₂Se₃ by over half.", "We haven't compared a gradient at Pt with measurement, so the known error doesn't cover it."], "caution": "Some of these results are doubtful; see the notes after them.", "structure": {"cell": {"a": 7.652, "b": 16.072, "c": 6.823}, "sites": [["Ca", "4c", 0.0943, 0.25, 0.157], ["Ca", "8d", 0.0353, 0.6445, 0.3229], ["Ca", "8d", 0.1906, 0.5629, 0.8517], ["Pt", "4c", 0.2616, 0.25, 0.5384]], "relaxed_in": "r²SCAN", "starting_structure": "a guess, made by putting other elements into another crystal's structure, and relaxing or resizing it with learned potentials"}, "values": {"sites": {"Ca1": {"Vzz_1e21_V_per_m2": -3.49, "asymmetry": 0.38, "isotope": "43Ca", "quadrupole_coupling_size_MHz": 3.44, "highest_NQR_line_MHz": 0.727}, "Ca2": {"Vzz_1e21_V_per_m2": -2.08, "asymmetry": 0.77, "isotope": "43Ca", "quadrupole_coupling_size_MHz": 2.05, "highest_NQR_line_MHz": 0.412}, "Ca3": {"Vzz_1e21_V_per_m2": -1.03, "asymmetry": 0.48, "isotope": "43Ca", "quadrupole_coupling_size_MHz": 1.02, "highest_NQR_line_MHz": 0.213}, "Pt": {"Vzz_1e21_V_per_m2": -8.78, "asymmetry": 0.93, "Vzz_axis": "along b"}}}, "ground_state": {"method": "r²SCAN", "program": "dft", "energy_above_hull_meV_per_atom": null, "magnetic_order": null}, "notes_on_the_results": {"notes": ["By Löwdin's projections in the DFT code, Pt's d orbitals hold 9.21 electrons, and dxy + dx²−y² − (dxz + dyz)/2 − dz² is −0.01, with z along the axis of Vzz. These counts move charge from anions to cations, so they compare only between sites with like neighbours, and to about 0.03 electron. A positive imbalance makes Vzz more positive, but uneven p orbitals, which aren't counted, often outweigh it.", "The gradient at Pt is what is left of large parts that cancel.", "At Ca1, Ca2 and Ca3, a coarser mesh of k-points may change the gradient by up to a quarter, or by 0.04 × 10²¹ V/m² where it is small.", "Where the asymmetry is near 1, Vzz's sign and axis say little.", "The remaining notes are on the crystal's structure and ground state.", "We don't give the energy above the hull, which is in doubt."]}, "run_times": {"this_property": ["r²SCAN single point with electric field gradients (24 atoms, 224 k-points): 5.7 min on 4 vCPUs (Intel Xeon).", "r²SCAN single point with electric field gradients on a coarser k-mesh as a check (24 atoms, 120 k-points): 2.0 min on 4 vCPUs (Intel Xeon).", "r²SCAN single point (24 atoms, 120 k-points): 43 s on 16 vCPUs (AMD EPYC).", "Together these used 42 vCPU-minutes."]}}